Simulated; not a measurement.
{"formula": "LaRuZnGa2", "space_group": "P4/mmm", "property": "relaxed structure and formation energy", "method": {"name": "r²SCAN", "program": "dft", "known_error": "On alloys and other crystals with few anions or none in our tests, it missed measured formation enthalpies by 0.05 eV per atom and volumes by 1.5% on average. Its competing phases and elements may have used any of our builds. Put on one zero, their energies agreed within 0.13 meV per atom in nine of ten, but about one magnetic run in fifty ended in another state."}, "notes": ["A learned potential took the relaxation's first steps, and DFT finished it. No distortion of lower symmetry was looked for, except any that an order of spins or orbitals brings, so the crystal may be unstable against one.", "The hull is built from a list of measured and predicted phases of these elements, in the same method. Most of those were relaxed by a learned potential and then loosely by DFT, which in a few left the potential's cell as it was.", "In our tests the cohesive energies of 22 transition metals missed by 0.4 eV per atom on average, and a compound carries its elements' errors in proportion.", "The states at the Fermi level are averaged over about 0.1 eV.", "Our list of phases has no other structure of this formula, so none was compared."], "values": {"formation_energy_eV_per_atom": -0.471, "energy_above_hull_meV_per_atom": 86, "cohesive_energy_eV_per_atom": 3.95, "band_gap_eV": 0.0, "states_at_fermi_level_per_eV_per_atom": 0.53, "unenhanced_sommerfeld_coefficient_mJ_per_K2_per_mol_of_atoms": 1.24, "density_g_per_cm3": 6.97, "volume_Å3_per_atom": 21.2, "magnetic_order": "none", "dimensions_of_bonding": 3, "is_polar": false, "nearest_neighbours_Å": {"Ru–Ga": 2.35, "Ru–Zn": 2.39, "La–Zn": 3.33}, "neighbours": {"La": "4 Zn at 3.33 Å and 8 Ga at 3.36 Å [cuboctahedron]", "Ru": "4 Ga at 2.35 Å and 2 Zn at 2.39 Å", "Zn": "2 Ru at 2.39 Å (180° apart) and 4 La at 3.33 Å", "Ga": "2 Ru at 2.35 Å (180° apart), 4 Ga at 3.33 Å, 4 La at 3.36 Å and 4 Zn at 3.36 Å"}, "lowest_mixture_of_other_formulas": [{"formula": "LaRuGa2", "space_group": "Pnma", "share_of_atoms": 0.64, "formation_energy_eV_per_atom": -0.643, "structure_is_from": "OQMD"}, {"formula": "LaZn2Ga2", "space_group": "I4/mmm", "share_of_atoms": 0.2, "formation_energy_eV_per_atom": -0.59, "structure_is_from": "Alexandria"}, {"formula": "RuZn3", "space_group": "I4/mmm", "share_of_atoms": 0.16, "formation_energy_eV_per_atom": -0.175, "structure_is_from": "the Materials Project"}], "energy_above_that_mixture_meV_per_atom": 86}, "structure": {"cell": {"a": 4.708, "c": 4.784}, "sites": [["La", "1a", 0, 0, 0], ["Ru", "1d", 0.5, 0.5, 0.5], ["Zn", "1c", 0.5, 0.5, 0], ["Ga", "2e", 0, 0.5, 0.5]], "relaxed_in": "r²SCAN", "before_relaxation": {"source": "a calculated one from the Alexandria database", "space_group": "P4/mmm", "cell": {"a": 4.746, "c": 4.823}, "sites": [["La", "1a", 0, 0, 0], ["Ru", "1d", 0.5, 0.5, 0.5], ["Zn", "1c", 0.5, 0.5, 0], ["Ga", "2e", 0, 0.5, 0.5]]}}, "notes_on_the_results": {"notes": ["The formation energy is relative to double hcp La, hcp Ru, hcp Zn and α-Ga.", "No lower state came from starting with parallel or opposed spins."]}, "run_times": {"relaxation_and_ground_state": ["The learned potential PET-MAD, first guess at the structure, which DFT may not use (5 atoms): 18 s on 4 vCPUs (AMD EPYC).", "r²SCAN single point, 11 runs: from 6 s (5 atoms, 288 k-points, light settings) to 31 s (10 atoms, 144 k-points, spin-polarised, light settings) on 4 vCPUs, summing to 2.9 min.", "r²SCAN relaxation (5 atoms, 360 k-points, 5 steps): 15 s on 4 vCPUs (Intel Xeon).", "r²SCAN single point with band energies (5 atoms, 392 k-points, bands at 207 k-points): 16 s on 4 vCPUs (Intel Xeon).", "Together these used 15 vCPU-minutes."]}}